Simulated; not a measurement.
{"formula": "Y11Ni4In9", "space_group": "Cmmm", "property": "plasma frequency and Fermi velocity", "method": {"name": "r²SCAN", "program": "The DFT code and BoltzTraP2 26.3.1", "known_error": "In our tests on 28 metals, its plasma frequencies missed the measured ones by 13% in the median and were mostly too high, most of all in the magnets Fe and FeSn, at 1.7 and 2.6 times the measured."}, "notes": ["BoltzTraP2 interpolated the bands from 460 irreducible k-points. The sums over the Fermi surface are at 300 K, without spin–orbit coupling. The plasma frequency is Drude's, unscreened. All electrons are taken to have one mean free path λ, which isn't calculated. Correlations that make electrons heavier are left out."], "structure": {"cell": {"a": 14.408, "b": 21.645, "c": 3.638}, "sites": [["Y", "2a", 0, 0, 0], ["Y", "4g", 0.3124, 0, 0], ["Y", "4i", 0, 0.1611, 0], ["Y", "4i", 0, 0.3746, 0], ["Y", "8p", 0.2477, 0.1686, 0], ["Ni", "8q", 0.1522, 0.3987, 0.5], ["In", "2c", 0.5, 0, 0.5], ["In", "8q", 0.1044, 0.2642, 0.5], ["In", "8q", 0.149, 0.0707, 0.5]], "relaxed_in": "r²SCAN", "starting_structure": "a calculated one from the Materials Project"}, "values": {"plasma_frequency_eV": 2.51, "rms_fermi_velocity_1e5_m_per_s": 3.32, "resistivity_times_mean_free_path_1e-16_ohm_m2": 28.8, "lowest_plasma_frequency_eV": 1.61, "highest_plasma_frequency_eV": 3.61, "resistivity_times_mean_free_path_along_best_axis_1e-16_ohm_m2": 14.9, "resistivity_times_mean_free_path_along_worst_axis_1e-16_ohm_m2": 64.6}, "ground_state": {"method": "r²SCAN", "program": "dft", "energy_above_hull_meV_per_atom": 0, "magnetic_order": "none"}, "notes_on_the_results": {"notes": ["The plasma frequency is 3.61 eV along c, 1.83 along a and 1.61 along b, with a root mean square of 2.51. On their own k-mesh, these sums have 0.52 states per eV and atom at the Fermi level.", "The resistivity times λ is 14.9 × 10⁻¹⁶ Ω m² along c, 46.9 along a and 64.6 along b, with a harmonic mean of 28.8."]}, "run_times": {"this_property": ["r²SCAN single point with band energies, 8 runs (24 atoms, 99 k-points): from 32 s (bands at 36 k-points) to 83 s (bands at 320 k-points) on 16 vCPUs (AMD EPYC), summing to 7.8 min.", "BoltzTraP2, band interpolation and Boltzmann transport, 4 runs (24 atoms): from 3 s (13 bands, 36 irreducible k-points) to 6 s (14 bands, 460 irreducible k-points) on 4 vCPUs (AMD EPYC), summing to 16 s.", "Together these used 2.1 vCPU-hours."]}}